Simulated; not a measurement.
{"formula": "Ag3AsS4", "space_group": "I-42m", "property": "surface energy and band edges", "of": {"face": "(0 0 1)", "termination": "half a plane of Ag, with 2 S at 1.50 Å beneath it as cut"}, "method": {"name": "r²SCAN on a slab, with HSE06 for the band edges that are marked so", "program": "dft", "known_error": "In our tests on ten faces, ionisation energies were on average 0.4 eV off in HSE06 and 0.8 in r²SCAN, and up to 1.1 and 1.7 too low (MgO), and seven faces' affinities 0.3 and 0.4 eV off on average, and up to 0.9 and 1.2; the surface energy is untested."}, "notes": ["The cut leaves half of one plane on each side, and a face that ends in a whole plane can have very different values.", "The cut breaks 12.2 Ag–S (2.53 Å) bonds per nm², for the two new faces together.", "The slab is bare and stoichiometric. A learned potential (PET-OMat) chose its cut and starting positions, from which r²SCAN relaxed it, with its middle held. A reconstruction may have been missed.", "The remaining notes are on the crystal's structure and ground state.", "r²SCAN puts Cu's and Ag's filled d levels too high, so such a compound's gap is typically 0.6 to 1.1 eV too narrow, and can close."], "caution": "Some of these results are doubtful; see the notes after them.", "values": {"surface_energy_J_per_m2": 0.26, "ionisation_energy_eV": 5.43, "electron_affinity_eV": 4.66, "ionisation_energy_hse06_eV": 5.84, "electron_affinity_hse06_eV": 4.33, "gap_at_face_eV": 0.77, "tensile_surface_stress_averaged_over_directions_N_per_m": 0.1, "outer_atoms_move_out_from_slab_middle_A": {"Ag": -1.15}}, "structure": {"cell": {"a": 5.726, "c": 11.098}, "sites": [["Ag", "2a", 0, 0, 0], ["Ag", "4d", 0, 0.5, 0.25], ["As", "2b", 0, 0, 0.5], ["S", "8i", 0.222, 0.222, 0.3851]], "relaxed_in": "r²SCAN", "starting_structure": "a calculated one from the Open Quantum Materials Database", "slab": {"atoms": 32, "thickness_A": 22.2, "surface_cell": {"a": 5.73, "b": 5.73, "gamma": 90.0}}}, "ground_state": {"method": "r²SCAN", "program": "dft", "energy_above_hull_meV_per_atom": 10, "magnetic_order": "none"}, "notes_on_the_results": {"notes": ["Relaxing moves Ag atoms by up to 1.2 Å, so the values are of a face that has rearranged, and may no longer end as it was cut.", "The remaining notes are on the crystal's structure and ground state.", "The crystal lies 10 meV per atom above another structure of this formula, a measured one (COD 1509825) in space group Pmn2_1."]}, "run_times": {"this_property": ["The learned potential PET-OMat, first guess at the structure, which DFT may not use (8 atoms): 9 s on 4 vCPUs (AMD EPYC).", "The learned potential PET-OMat, screening and relaxations of candidate slabs, 3 runs (at most 128 atoms): from 74 s (1 face) to 6.2 min (13 faces) on 16 vCPUs (AMD EPYC), summing to 8.9 min.", "r²SCAN relaxation in a fixed cell, 5 runs (cell with vacuum): from 15 s (24 atoms, 16 k-points, 4 steps) to 71 s (48 atoms, 12 k-points, 9 steps) on 16 vCPUs (AMD EPYC), summing to 3.6 min.", "r²SCAN single point, 6 runs: from 17 s (24 atoms, 9 k-points, cell with vacuum) to 57 s (16 atoms, 132 k-points) on 4 vCPUs (AMD EPYC), summing to 3.5 min.", "r²SCAN single point, 8 runs: from 19 s (32 atoms, 25 k-points, cell with vacuum) to 5.3 min (96 atoms, 28 k-points, cell with vacuum) on 16 vCPUs, summing to 12 min.", "r²SCAN single point with band energies, 2 runs (cell with vacuum): 47 s (32 atoms, 25 k-points, bands at 28 k-points) and 79 s (48 atoms, 20 k-points, bands at 16 k-points) on 16 vCPUs.", "r²SCAN single point with band energies, 2 runs (8 atoms, bands at 1 k-point): 7 s (75 k-points) and 10 s (5×5×5 k-mesh) on 4 vCPUs (AMD EPYC).", "HSE06 single point with band energies (8 atoms, 75 k-points, bands at 3 k-points): 29 s on 16 vCPUs (Intel Xeon).", "HSE06 single point (24 atoms, 9 k-points, cell with vacuum): 43 s on 16 vCPUs (AMD EPYC).", "Together these used 7.6 vCPU-hours.", "These runs were for 4 cuts of its faces together."]}}